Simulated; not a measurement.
{"formula": "Ca8Rh3Pd2", "space_group": "Cmmm", "property": "orbital make-up of the electronic states", "method": {"name": "r²SCAN, with Löwdin's projections of the states", "program": "our DFT code", "known_error": "In our tests on 61 crystals, our DFT code and VASP agreed within 0.05 eV on a centre and 1 point on a share nine times in ten, but another choice of orbitals often changes a share by 10 to 60% of itself, and typically moves a centre by 0.1 eV, or by 0.3 for an early metal's d and 0.7 for a metal's p."}, "notes": ["Our DFT code projects the states on free atoms' orbitals, made orthogonal by Löwdin's method, and our own script averages over energy, so counts and shares are approximate.", "A shell's centre is the mean energy of the middle 80% of its filled states, over all its element's atoms, and its marks are the means around their 10% and 90% points. Its count includes its share of the bonds, so a formally empty shell has one too.", "Energies are from the Fermi level, and states are counted down to −12 eV. A shell may have gaps between its marks, so its centre is a mean and needn't be a level. Weight in a distant band can pull a mark far out, and the centre too.", "Densities of states are of both spins, and are converged to about 5%, except beside narrow peaks and in dips. Those at the Fermi level are averaged over about 0.1 eV, so beside a steep edge they take in its tail.", "The empty d shell of Ca is projected on for the shares, and not for the counts.", "The d shell of Ca is wide enough to take in part of the neighbours' states, so its weight at the Fermi level can be too high."], "caution": "Some of these results are doubtful; see the notes after them.", "structure": {"cell": {"a": 9.789, "b": 13.94, "c": 4.894}, "sites": [["Ca", "4i", 0, 0.1192, 0], ["Ca", "4i", 0, 0.38, 0], ["Ca", "8q", 0.2482, 0.3806, 0.5], ["Rh", "2c", 0.5, 0, 0.5], ["Rh", "4g", 0.2556, 0, 0], ["Pd", "4j", 0, 0.2527, 0.5]], "relaxed_in": "r²SCAN", "starting_structure": "a calculated one from the Alexandria database"}, "values": {"filled_shells": {"Rh 4d": {"electrons_per_atom": 9.1, "centre_eV": -1.53, "lower_mark_eV": -2.2, "upper_mark_eV": -0.9}, "Pd 4d": {"electrons_per_atom": 9.8, "centre_eV": -2.76, "lower_mark_eV": -2.9, "upper_mark_eV": -2.4}}, "states_at_the_fermi_level_per_eV_per_atom": 0.53, "mean_states_per_eV_per_atom_in_ranges_from_the_fermi_level": {"−1.5 to 0 eV": 0.95, "−0.3 to 0 eV": 0.56, "0 to 0.3 eV": 0.47, "0 to 1.5 eV": 0.51}, "shares_at_the_fermi_level_percent": {"Ca 3d": 41, "Rh 4d": 15, "Pd 4d": 2, "the rest": 42}, "states_at_the_fermi_level_per_eV_per_atom_of_its_element": {"Ca 3d": 0.36, "Rh 4d": 0.36, "Pd 4d": 0.056}}, "ground_state": {"method": "r²SCAN", "program": "our DFT code", "energy_above_hull_meV_per_atom": 75, "magnetic_order": "none"}, "notes_on_the_results": {"notes": ["Within 1.5 eV of the Fermi level the density of states, per eV and atom and averaged over about 0.1 eV, is highest (2.82) at the lower end of that range. Within 1.5 eV of the Fermi level it is lowest (0.25) at +0.35 eV.", "The rest of the states lies in shells that aren't named, such as most elements' outer s, or in no orbital, as between the atoms. At the Fermi level it is so large that the named shells are a poor description. Most metals' empty p shells aren't projected on, so their neighbours' counts and shares take in part of that weight."]}, "run_times": {"this_property": ["Our DFT code, r²SCAN single point with density of states, 2 runs (13 atoms, 175 k-points, 896-point k-mesh for the density of states): 41 to 57 s each on 16 vCPUs (Intel Xeon).", "Of these, the runs added for the analysis of the shells (methods run: r²SCAN) used 15 vCPU-minutes.", "Of these, the runs added for the analysis of the Fermi level (methods run: r²SCAN) used 11 vCPU-minutes.", "A calculation may also rest on runs that weren't added for it."]}}